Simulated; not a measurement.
{"formula": "ScRu2RhGa4", "space_group": "R-3m", "property": "Bader charges", "method": {"name": "r²SCAN, with Bader's analysis of the density", "program": "our DFT code", "known_error": "In our tests on over 100 crystals, our DFT code's and VASP's mean charges of an element differed by 0.01 e in the median, and by about 0.3 e at most, in perchlorates, where our DFT code's match a calculation with all the electrons."}, "notes": ["Sites are numbered by element in the order of the structure's list, and are given only where an element's atoms differ by 0.05 e or more.", "A Bader charge is not an oxidation state: in a salt it's usually smaller, and in an alloy it also counts how the atoms share the space.", "Our own script averages the atoms' charges, and gives any maximum of the density on a bond between two like atoms of a non-metal or metalloid to those atoms.", "Electrons between the atoms, as in an electride, count as an atom's unless the density has a maximum there."], "structure": {"cell": {"a": 4.296, "c": 21.739}, "sites": [["Sc", "3a", 0, 0, 0], ["Ru", "6c", 0, 0, 0.2509], ["Rh", "3b", 0, 0, 0.5], ["Ga", "6c", 0, 0, 0.1308], ["Ga", "6c", 0, 0, 0.3833]], "relaxed_in": "r²SCAN", "starting_structure": "a calculated one from the Alexandria database"}, "values": {"mean_charges_e": {"Sc": 1.47, "Ru": -0.93, "Rh": -0.66, "Ga": 0.26}, "charges_of_unlike_sites_e": {"Ga1": 0.44, "Ga2": 0.08}, "mean_basin_volumes_Å3": {"Sc": 10.2, "Ru": 18.9, "Rh": 16.4, "Ga": 12.9}}, "ground_state": {"method": "r²SCAN", "program": "our DFT code", "energy_above_hull_meV_per_atom": 91, "magnetic_order": "none"}, "run_times": {"this_property": ["Our DFT code, r²SCAN single point with Bader charges (8 atoms, 864 k-points): 31 s on 4 vCPUs (Intel Xeon)."]}}